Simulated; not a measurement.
{"formula": "ScCrMn", "space_group": "I2_12_12_1", "property": "plasma frequency and Fermi velocity", "method": {"name": "r²SCAN", "program": "The DFT code and BoltzTraP2 26.3.1", "known_error": "In our tests on 28 metals, its plasma frequencies missed the measured ones by 13% in the median and were mostly too high, most of all in the magnets Fe and FeSn, at 1.7 and 2.6 times the measured."}, "notes": ["BoltzTraP2 interpolated the bands from 440 irreducible k-points. The sums over the Fermi surface are at 300 K, without spin–orbit coupling. The plasma frequency is Drude's, unscreened. All electrons are taken to have one mean free path λ, which isn't calculated. Correlations that make electrons heavier are left out.", "These are the figures of the magnetic order that is given, and can change much with that order.", "The remaining notes are on the crystal's structure and ground state.", "r²SCAN puts the magnetic metals Cr, Fe and Co too low in energy beside many of their compounds, so one that has been made can seem unstable, most of all where that element is among its competing phases.", "r²SCAN can give a metal moments that are too large, or that the real one lacks, and can choose the wrong order.", "r²SCAN's large moments on Cr or Mn made several metals' volumes over 5% too large in our tests."], "caution": "The crystal's structure or ground state is in some doubt; see the notes after the results.", "structure": {"cell": {"a": 5.162, "b": 5.402, "c": 7.743}, "sites": [["Sc", "4c", 0, 0.25, 0.1264], ["Cr", "4a", 0.4771, 0, 0.25], ["Mn", "4b", 0.25, 0.7864, 0]], "relaxed_in": "r²SCAN", "starting_structure": "a calculated one from the Alexandria database"}, "values": {"plasma_frequency_eV": 1.15, "rms_fermi_velocity_1e5_m_per_s": 1.6, "resistivity_times_mean_free_path_1e-16_ohm_m2": 66.1, "lowest_plasma_frequency_eV": 1.01, "highest_plasma_frequency_eV": 1.35, "resistivity_times_mean_free_path_along_best_axis_1e-16_ohm_m2": 54.6, "resistivity_times_mean_free_path_along_worst_axis_1e-16_ohm_m2": 75.8}, "ground_state": {"method": "r²SCAN", "program": "dft", "energy_above_hull_meV_per_atom": 51, "magnetic_order": "antiferromagnetic"}, "notes_on_the_results": {"notes": ["The plasma frequency is 1.35 eV along a, 1.07 along c and 1.01 along b, with a root mean square of 1.15. On their own k-mesh, these sums have 0.36 states per eV and atom at the Fermi level.", "The resistivity times λ is 54.6 × 10⁻¹⁶ Ω m² along a, 72.2 along b and 75.8 along c, with a harmonic mean of 66.1.", "The remaining notes are on the crystal's structure and ground state.", "The crystal's relaxation began in space group Imma with 6 atoms in the primitive cell, and didn't keep that symmetry.", "Another structure of this formula, one from the Materials Project in space group Amm2, lies 7 meV per atom below the crystal."]}, "run_times": {"this_property": ["r²SCAN single point with band energies, 5 runs (12 atoms, 500 k-points, spin-polarised): from 62 s (bands at 72 k-points) to 1.8 min (bands at 320 k-points) on 16 vCPUs (AMD EPYC), summing to 7.4 min.", "BoltzTraP2, band interpolation and Boltzmann transport, 3 runs (12 atoms, 16 bands): from 4 s (72 irreducible k-points) to 5 s (440 irreducible k-points) on 4 vCPUs (Intel Xeon), summing to 13 s.", "Together these used 2.0 vCPU-hours."]}}